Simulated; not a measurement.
{"formula": "CaLa2Ni9", "space_group": "R-3m", "property": "magnetic ground state among collinear orders", "method": {"name": "r²SCAN", "program": "dft", "known_error": "On metals of V to Ni other than oxides and halides in our tests, it told rightly whether a magnet has a net moment or is an antiferromagnet in 82 of 96, made strong magnets' net moments 14% too large on average, and gave moments to 13 of 22 that have no magnetic order. Its competing phases and elements may have used any of our builds. Put on one zero, their energies agreed within 0.13 meV per atom in nine of ten, but about one magnetic run in fifty ended in another state."}, "notes": ["The moments are spins alone, and a site's is that within a sphere whose radius is about 0.4 of its atom's shortest bond.", "A label such as Ni1 counts that element's sites, in the structure's order.", "Moments that are too large can reverse the polarisation's sign, as they do in iron.", "In our tests r²SCAN made most magnetic metals' net moments too large, a few by over half. A weak moment can be several times too large, and even a large one may not be real."], "caution": "Some of these results are doubtful; see the notes after them.", "structure": {"cell": {"a": 4.984, "c": 24.682}, "sites": [["Ca", "3a", 0, 0, 0], ["La", "6c", 0, 0, 0.1363], ["Ni", "3b", 0, 0, 0.5], ["Ni", "6c", 0, 0, 0.3324], ["Ni", "18h", 0.1661, 0.8339, 0.4119]], "relaxed_in": "r²SCAN", "starting_structure": "a calculated one from the Open Quantum Materials Database"}, "values": {"magnetic_order": "ferromagnetic", "kind_of_order_is_decided_in_this_method": false, "net_moment_μB_per_formula_unit": 1.81, "magnetisation_T": 0.12, "site_moments_μB": {"Ca": -0.03, "La": -0.06, "Ni1": 0.04, "Ni2": 0.46, "Ni3": 0.26}, "spin_polarisation_at_fermi_level_percent": -50, "list_of_orders": [{"order": "parallel spins", "energy_meV_per_magnetic_atom": 0}, {"order": "spins opposed in none of the Ni2–Ni2 pairs at 2.88 Å and all of the Ni3–Ni3 pairs at 4.58 Å", "energy_meV_per_magnetic_atom": 0.7}, {"order": "spins opposed in 2/3 of the Ni2–Ni2 pairs at 2.88 Å (0.2 μB on only half of the Ni)", "energy_meV_per_magnetic_atom": 13.8}]}, "ground_state": {"method": "r²SCAN", "program": "dft", "energy_above_hull_meV_per_atom": 21}, "notes_on_the_results": {"notes": ["By their coarse meshes of k-points, the list's energies can be several meV off.", "The polarisation is averaged over about 0.1 eV, and is negative since it favours the minority spin.", "Another structure of this formula, one built by analogy with a form of La₂MgNi₉, in space group R3m, lies 17 meV per atom below the crystal.", "The magnetic order is undecided, since the lowest states are too close to rank with confidence. One of them has opposed spins and no net moment, and the values are for another. DFT often gives a metal weak moments that the real one lacks, so this one's may not be real.", "This is the lowest state found from 34 collinear starts. The list's distances and energies, per magnetic atom, are from rougher runs with fewer k-points, on the structure relaxed from parallel spins. With the full k-points, and relaxed only where that promised a gain, the best other state lies 0.7 meV per magnetic atom higher. The list leaves out further states, from +14.6 up. The atoms that count as magnetic here are 8/9 of the Ni."]}}